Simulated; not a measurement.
{"step": "Ti(CH3NCH2)(N(CH3)2)3* → Ti(N(CH3)2)3* + CH3NCH2*", "face": "C54-TiSi₂(131)", "about": "Part of a network of reactions for the thermal atomic layer deposition of TiSi2 on itself. The slab was cut from the crystal at rev-vdW-DF2's lattice (a = 4.805, b = 8.267, c = 8.541 Å), and is 7.5 Å thick, with its lowest 50% of atoms held and Si and Ti outermost. In rev-vdW-DF2 its surface energy is 10% above that of the lowest face that was tried, (111), at chemical potentials midway between those of the film's equilibria with its two neighbouring solids. In rev-vdW-DF2's tests of this slab with Cl, CO and an adatom, a finer k-mesh than the energies' moved an energy of adsorption by up to 0.01 eV (0.8%), a wider cell (where the site was the same) by 0.008 eV (0.5%), and more held layers by 0.01 eV (0.7%), where the percentages are of those energies' mean size. By rev-vdW-DF2's static energies this ending would take up more Si even at the film's Si-poor limit, so a lone fragment here binds to a face that would probably be partly covered. The film is taken to be this form of the crystal, though it may grow in another, or be amorphous.", "method": "Plane-wave PAW DFT in our DFT code. rev-vdW-DF2 made the structures and vibrations, from starts that learned potentials proposed, and r²SCAN+rVV10, optB88-vdW and RPBE are single points on those structures. optB88-vdW is close kin to rev-vdW-DF2, so their agreement shows little, and RPBE has no dispersion, so it binds large fragments too weakly. A star marks what is adsorbed. Each fragment is alone in its cell on a clean face, where a film that grows is crowded and rough. Energies are electronic, with no zero-point energy unless they say so. The slab is Ti40Si80, with its lowest 60 atoms held, in a cell of 1.84 nm² by 27.5 Å, with a dipole correction. Its k-mesh is 2×2 shifted for structures and 3×3 for energies, which are extrapolated from a Gaussian smearing of 0.2 eV. Each energy had a search for lower electronic states. rev-vdW-DF2's also tested for a magnet, and the other methods have spin only where it found one. Wavenumbers are with the slab held still, so by the reduced mass the stretch of a bond to one of its atoms is too low, by up to about half where that atom is much the lighter. Reactants and products are each at their lowest found, and apart, from runs that aren't among those timed here. Atoms count as bonded within 1.22 times the sum of their covalent radii plus 0.1 Å, and hollows of different stacking aren't told apart.", "search": "The learned potential PET-MAD began 18 scans and 40 guesses with the bonds half made, and refined the lowest, which it also tried at 24 other places. Another learned potential climbed from 32 copies of the lowest tops. DFT tried 3 of the lowest paths, and a lower one may exist. Moves between sites and conformers are taken to be faster than the step. One calculator jumped between all these structures, which is the likely cause of any warning on its trajectory's energy.", "known_errors": ["Against 15 barriers of small molecules on Ru, Rh, Ir and NiAl, derived from measurements (three are those of functionals that match molecular beams, one of them RPBE), the mean absolute error was 0.41 eV (46% of the mean size) in rev-vdW-DF2, 0.50 (55%) in r²SCAN+rVV10, 0.35 (39%) in optB88-vdW and 0.16 (18%) in RPBE. On average rev-vdW-DF2 put the 7 from the gas 0.56 eV (77%) too low, the 5 splittings on the surface 0.29 eV (31%) too low and the 3 recombinations 0.28 eV (22%) too high. In rev-vdW-DF2, 29 differences between them of over 0.2 eV (0.87 on average) were 58% off, and 86% had the right sign. So rev-vdW-DF2 missed our pass mark (0.2 eV and 25%, with differences under 50% off and 85% right in sign). RPBE met it. Trends between faces are barely tested. No measured case had a halogen, a precursor or a large ligand, or was on Mo or a silicide.", "In all 26 whole reactions that were checked against tabulated enthalpies (of metal halides, carbonyls and RuO₄), all four methods put the way from the gaseous precursor to the film too far uphill, by a mean 1.6 to 1.9 eV a molecule (47% to 57% of the mean size). Their spread doesn't show this error, and how it's shared among the steps is unknown.", "A random 162 steps were searched again on PET-MAD alone, about three times as hard and from another seed. In rev-vdW-DF2 its top was over 0.1 eV lower (about 14% of a typical barrier) in 24, and that much higher in 11. Only 10 of the lower ones were converged saddles that lead to the products, and those were at most 0.5 eV lower.", "As a test of the program alone, VASP made r²SCAN+rVV10 single points on the same structures for 1099 steps of smaller fragments without spin. Its barriers differed from our DFT code's by a mean 0.004 eV (0.6% of their mean size), and by at most 0.03."], "outcome": "The top is a saddle that was converged on DFT's forces, with a negative curvature along its mode. DFT relaxations from its two sides gave the structures before and after it. Those could stop at 0.05 eV/Å, so either may be a shelf and no true minimum.", "top_above_the_reactants_eV": {"rev-vdW-DF2": 0.32, "r²SCAN+rVV10": 0.3, "optB88-vdW": 0.27, "RPBE": 0.25, "range": "0.07 eV, 25% of their mean size (0.05 eV without RPBE)"}, "reaction_energy_eV": {"rev-vdW-DF2": -1.25, "r²SCAN+rVV10": -1.33, "optB88-vdW": -1.25, "RPBE": -1.54, "range": "0.29 eV, 22% of their mean size (0.08 eV without RPBE)", "signs": "agree"}, "rates": {"about": "By transition-state theory, at kT/h over the highest in free energy of the top and the two sides, with no tunnelling, diffusion or count of equivalent paths. Where two fragments meet, a constant is per site, and is to be multiplied by both coverages. The adsorbate's atoms vibrate harmonically on a rigid slab, with imaginary modes and those under 50 cm⁻¹ raised to that, which understates the entropy of what is loosely bound.", "°C": [200, 300, 400], "forward": {"rev-vdW-DF2_zero_point_change_to_the_top_eV": 0.0, "rev-vdW-DF2_prefactor_over_the_top_at_300_°C_per_s": "6.5e+12", "log10_rate_constant_per_s": {"rev-vdW-DF2": [9.3, 10.0, 10.4], "r²SCAN+rVV10": [9.5, 10.1, 10.5], "optB88-vdW": [9.8, 10.4, 10.8], "RPBE": [10.1, 10.6, 10.9], "range": [0.8, 0.6, 0.5], "range_without_RPBE": [0.5, 0.4, 0.4]}}, "backward": {"rev-vdW-DF2_zero_point_change_to_the_top_eV": 0.03, "rev-vdW-DF2_prefactor_over_the_top_at_300_°C_per_s": "7.4e+11", "log10_rate_constant_per_s": {"rev-vdW-DF2": [-5.2, -2.2, -0.1], "r²SCAN+rVV10": [-5.8, -2.7, -0.6], "optB88-vdW": [-4.6, -1.8, 0.2], "RPBE": [-7.5, -4.2, -1.8], "range": [2.9, 2.4, 2.0], "range_without_RPBE": [1.2, 0.9, 0.8]}}}, "in_rev-vdW-DF2": {"apart": {"Ti(CH3NCH2)(N(CH3)2)3*": "Ti to 2 Si and 2 Ti; C to 1 Si and 1 Ti; H to 1 Ti (×2); N to 1 Si; N to 1 Ti (×2); C to 1 Ti", "Ti(N(CH3)2)3*": "Ti to 3 Si and 2 Ti; C to 1 Ti; H to 1 Ti; N to 1 Ti (×2)", "CH3NCH2*": "C to 1 Si; N to 1 Si and 1 Ti"}, "along_the_path": {"before": {"eV_against_the_top_on_the_structures_mesh": -0.26, "parting_Ti1–N5_Å": 2.18, "bonded": "Ti to 3 Si and 2 Ti; C to 1 Si; N to 1 Si; N to 1 Ti (×2); C to 1 Ti; H to 1 Ti"}, "top": {"eV_against_the_top_on_the_structures_mesh": 0.0, "parting_Ti1–N5_Å": 2.71, "bonded": "Ti to 3 Si and 2 Ti; C to 1 Si; N to 1 Si; N to 1 Ti (×2); C to 1 Ti; H to 1 Ti"}, "after": {"eV_against_the_top_on_the_structures_mesh": -0.78, "parting_Ti1–N5_Å": 3.74, "bonded": "Ti to 3 Si and 2 Ti; C to 1 Si; N to 1 Si and 1 Ti; N to 1 Ti (×2); C to 1 Ti; H to 1 Ti"}}, "at_the_top": {"bonds_to_the_slab_Å": {"Ti1–Si(s)": [2.66, 2.88, 2.89], "Ti1–Ti(s)": [3.13, 3.19], "C2–Si(s)": [1.94], "N5–Si(s)": [1.85], "N14–Ti(s)": [2.11], "N23–Ti(s)": [2.1], "C24–Ti(s)": [2.51], "H25–Ti(s)": [2.09]}, "own_bonds_Å": {"C2–N5": 1.48, "N5–C6": 1.47, "Ti1–N14": 2.18, "C10–N14": 1.48, "N14–C15": 1.48, "Ti1–N23": 2.14, "C19–N23": 1.47, "N23–C24": 1.46, "Ti1–N32": 1.96, "C28–N32": 1.45, "N32–C33": 1.45}, "bader_charge_e": -1.29, "bader_charges_e": {"Ti1": 1.68, "C2": -0.31, "N5": -1.36, "C6": 0.31, "C10": 0.29, "N14": -1.17, "C15": 0.28, "C19": 0.29, "N23": -1.16, "C24": 0.26, "C28": 0.35, "N32": -1.09, "C33": 0.33}, "work_function_eV": {"clean": 4.37, "with_it": 3.56}, "d_band_centre_of_the_bonded_atoms_when_clean_eV": 0.95, "largest_move_of_a_slab_atom_Å": 0.22, "wavenumbers_cm-1": "159i 68 73 85 105 106 134 146 161 164 173 183 200 203 215 221 228 229 244 253 271 277 291 295 306 313 320 329 340 359 384 416 431 439 504 518 529 623 669 870 877 887 928 1003 1025 1034 1051 1057 1061 1067 1076 1087 1100 1104 1111 1113 1115 1132 1165 1170 1186 1190 1221 1348 1375 1379 1383 1389 1400 1404 1407 1411 1414 1417 1419 1428 1429 1434 1439 1441 1447 1448 1460 1462 1534 2557 2838 2848 2862 2874 2879 2884 2888 2891 2914 2928 2940 2943 2943 2946 2953 2968 2970 2995 3004 3011 3047 3053", "structure_Å": "Ti1 0.00 0.00 1.92; C2 -3.49 1.07 1.80; H3 -3.52 0.21 2.48; H4 -4.18 1.83 2.22; N5 -2.14 1.65 1.67; C6 -1.90 2.79 2.57; H7 -1.13 3.45 2.17; H8 -2.82 3.39 2.67; H9 -1.59 2.44 3.57; C10 1.68 -2.34 2.99; H11 2.57 -1.90 2.53; H12 1.87 -3.42 3.10; H13 1.54 -1.91 4.00; N14 0.47 -2.12 2.17; C15 -0.62 -2.85 2.86; H16 -1.60 -2.60 2.44; H17 -0.62 -2.61 3.93; H18 -0.48 -3.94 2.75; C19 2.89 0.78 2.52; H20 3.18 -0.06 1.87; H21 2.82 0.40 3.55; H22 3.71 1.52 2.46; N23 1.63 1.38 2.04; C24 1.44 2.73 2.56; H25 1.07 3.44 1.75; H26 0.68 2.81 3.34; H27 2.39 3.17 2.91; C28 0.41 0.72 4.98; H29 1.40 1.09 4.70; H30 -0.12 1.54 5.51; H31 0.56 -0.09 5.73; N32 -0.34 0.25 3.84; C33 -1.65 -0.19 4.27; H34 -2.28 0.65 4.63; H35 -2.20 -0.69 3.45; H36 -1.58 -0.93 5.09; Si(s) 1.41 -0.29 -0.59; Si(s) -1.40 -1.05 -0.37; Si(s) -1.23 1.45 0.06; Ti(s) 0.59 -2.57 0.11; Ti(s) 1.35 2.17 0.12; Si(s) -4.18 0.52 0.07"}}, "notes": ["Whatever has over nine atoms other than H is in a wider cell than the rest. Each energy is taken against its own cell's clean slab."], "run_times": ["a search for a fragment's poses with the learned potential PET-MAD (156 atoms): 1,725 s on 16 vCPUs (AMD EPYC).", "a search for a step's saddles with the learned potential PET-MAD (156 atoms): 2,075 s on 16 vCPUs (Intel Xeon).", "rev-vdW-DF2 search for a saddle and its ends in our DFT code, with the learned potential PET-MAD choosing the steps (156 atoms): 2,936 s on 16 vCPUs (Intel Xeon).", "rev-vdW-DF2 relaxation of a slab in our DFT code (120 atoms): 102 s on 16 vCPUs (AMD EPYC).", "rev-vdW-DF2 single point on a slab in our DFT code, with a search for lower electronic states, 3 runs (120 to 156 atoms): 76 to 929 s each on 16 vCPUs (AMD EPYC, Intel Xeon).", "r²SCAN+rVV10 single point on a slab in our DFT code, with a search for lower electronic states, 2 runs (120 to 156 atoms): 217 to 657 s each on 16 vCPUs (AMD EPYC, Intel Xeon).", "optB88-vdW single point on a slab in our DFT code, with a search for lower electronic states, 2 runs (120 to 156 atoms): 89 to 125 s each on 16 vCPUs (AMD EPYC).", "RPBE single point on a slab in our DFT code, with a search for lower electronic states, 2 runs (120 to 156 atoms): 175 to 221 s each on 16 vCPUs (Intel Xeon).", "searches for saddles and their ends with a learned potential, and not DFT (156 atoms): 32 s on one shared H100.", "rev-vdW-DF2 force constants of an adsorbate by finite differences in our DFT code, 6 runs (156 atoms): 1,047 to 2,164 s each on 16 vCPUs (AMD EPYC, Intel Xeon)."]}